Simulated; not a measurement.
{"formula": "UO2(SeO3)", "space_group": "P2_1/m", "property": "electric field gradients and quadrupole couplings", "method": {"name": "r²SCAN+rVV10", "program": "dft", "known_error": "In our tests on 74 crystals, 83 quadrupole couplings of various elements lay typically 10% from the measured ones, and within 25% four times in five, though small ones can be far off."}, "notes": ["The gradients are for atoms at rest. Vzz is the tensor's principal value of largest size. A coupling is the size of eQVzz/h, for the isotope's tabulated quadrupole moment Q (Stone, IAEA, INDC(NDS)-0833, 2021). A site's number counts its element's sites in the structure's order. The gradients are calculated with harder PAW data than usual, which can change the gradients at elements other than U by about a tenth.", "Spin–orbit coupling is left out, which can move the gradients at and beside U. In our tests it moved some heavy elements' by next to nothing, and Bi's in Bi₂Se₃ by over half.", "The remaining notes are on the crystal's structure and ground state.", "Where empty 5f levels set the gap, that in r²SCAN+rVV10 can be far narrower than a hybrid functional's, and we haven't tested it against measurement.", "With spin–orbit coupling a gap in r²SCAN+rVV10 is usually too narrow, so it needn't be nearer the real one than the gap without."], "values": {"sites": {"U": {"Vzz_1e21_V_per_m2": 87.4, "asymmetry": 0.36, "Vzz_axis": "towards a neighbouring O"}, "Se": {"Vzz_1e21_V_per_m2": -37.6, "asymmetry": 0.05}, "O1": {"Vzz_1e21_V_per_m2": 13.2, "asymmetry": 0.42, "isotope": "17O", "quadrupole_coupling_size_MHz": 8.17, "highest_NQR_line_MHz": 2.37}, "O2": {"Vzz_1e21_V_per_m2": 0.64, "asymmetry": 0.39, "isotope": "17O", "quadrupole_coupling_size_MHz": 0.396, "highest_NQR_line_MHz": 0.116}, "O3": {"Vzz_1e21_V_per_m2": 12.7, "asymmetry": 0.39, "isotope": "17O", "quadrupole_coupling_size_MHz": 7.87, "highest_NQR_line_MHz": 2.29}}}, "structure": {"cell": {"a": 4.231, "b": 9.284, "c": 5.282, "beta": 93.17}, "sites": [["U", "2a", 0, 0, 0], ["Se", "2e", 0.3944, 0.25, 0.6739], ["O", "2e", 0.0191, 0.25, 0.782], ["O", "4f", 0.0159, 0.0961, 0.29], ["O", "4f", 0.4991, 0.6041, 0.1406]], "relaxed_in": "r²SCAN+rVV10", "starting_structure": "a measured one from the Crystallography Open Database"}, "ground_state": {"method": "r²SCAN+rVV10", "program": "dft", "energy_above_hull_meV_per_atom": 0, "magnetic_order": "none"}, "run_times": {"this_property": ["r²SCAN+rVV10 single point with electric field gradients (14 atoms, 180 k-points, 800 eV cutoff): 59 s on 16 vCPUs (AMD EPYC)."]}}